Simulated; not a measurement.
{"material": "amorphous Hf₆₀Y₃₄Si₆ oxide", "nominal_atomic_percent": {"Hf": 21.2, "O": 64.66, "Si": 2.12, "Y": 12.01}, "how_its_cells_were_made": "The learned potential PET-MAD-S 1.6 cooled 6 melts of about 99 atoms (starting temperature 4200 to 4500 K) at 92 to 99 K/ps, with its pressure corrected to DFT's, to 45% of their starting temperature, and then to 300 K in a few ps. VASP, in r²SCAN+rVV10 without spin, then relaxed each glass's atoms and volume at 0 K. Springs kept the hot anions from pairing. So fast a quench leaves more disorder than a real glass has, and the composition may really crystallise or unmix.", "cells": 6, "density": {"method": "The volume that VASP's r²SCAN+rVV10 gave after the learned potential's quench.", "known_error": "It was 4% from the measured density (root mean square) in 45 oxide glasses and dense films.", "g_per_cm3": 7.76}, "thermal_conductivity": {"method": "Calculated by the harmonic theory of Allen and Feldman, in r²SCAN+rVV10 without spin, by our plane-wave PAW DFT code. That relaxed each cell's atoms again at its volume, to 0.003 eV/Å, and found its force constants by perturbation theory, at 500 eV and Γ. They were interpolated to 4×4×4 wavevectors, with the long-ranged forces of the Born charges. A mode's diffusivity sums its couplings to the others by the heat flux, and we gave that sum's delta function a Gaussian's standard deviation of 1.1 meV, which is four spacings of the lower half of the modes. The modes have Bose–Einstein statistics, and the structure is frozen at every temperature. Anharmonicity, the long free paths of sound waves, any electrons' heat and a film's interfaces are left out.", "known_error": "It usually reads low, and it failed its check on films. For about 55 bulk oxide glasses at room temperature, it gave a median 0.8 of the measured value, and 0.65 to 1.1 for eight in ten. About a quarter of those were measured as diffusivities, which we multiplied by our own heat capacities. For 19 oxide and nitride films the median was 0.8 too, but that range was 0.5 to 1.6, and it predicted the changes between one laboratory's films no better than assuming none. In–Zn and In–Ga–Zn oxides read 0.45 to 0.75, and no oxide of Hf or Zr could be checked. Other temperatures are nearly unchecked, and the cold values can be much lower still, as Si₃N₄'s was at 100 K.", "numerical_tests": "In tests on three to fourteen oxide cells each, other k-points, a higher cutoff or HSE06 moved the value at 300 K by under 2%. Twice the atoms moved Al₂O₃'s by 2%, and SiO₂'s by −1 ± 8%. VASP's force constants, with our own sum, agreed within 3% in two cells.", "cautions": ["Some of these results are doubtful; see the notes after them."], "at_300_k_w_per_m_k": 0.833, "its_standard_error_over_the_cells": 0.01, "by_cell_at_300_k_w_per_m_k": {"1": 0.816, "2": 0.858, "3": 0.852, "4": 0.868, "5": 0.816, "6": 0.79}, "thermal_diffusivity_at_300_k_mm2_per_s": 0.336, "by_temperature_w_per_m_k": {"100 K": 0.421, "150 K": 0.58, "200 K": 0.695, "250 K": 0.776, "300 K": 0.833, "400 K": 0.903, "500 K": 0.941, "600 K": 0.964}, "notes_on_the_results": {"cautions": ["In cells 1 and 2, the Bragg reflections are near or over our limit for a glass, so there may be some crystalline order."]}}, "minimum_thermal_conductivity": {"method": "Cahill and Pohl's formula, for comparison, with the speeds of sound from Voigt's averages of VASP's r²SCAN+rVV10 elastic constants. For those a learned potential proposed how the ions follow a strain.", "known_error": "For about 75 oxides and nitrides, the value at 300 K was a median 1.0 times the measured one, and 0.7 to 1.6 for eight in ten. Such cells' Young's moduli average about a fifth under the measured ones, so the speeds are probably a tenth low.", "longitudinal_and_transverse_speeds_km_per_s": [4.96, 2.61], "at_300_k_w_per_m_k": 0.93, "at_high_temperature_w_per_m_k": 1.0}, "thermodynamics": {"method": "Our harmonic sums over the same r²SCAN+rVV10 modes of our DFT code, at constant volume.", "known_error": "They weren't checked against measurements. They leave out anharmonicity, expansion, the glass transition and the configurational entropy.", "heat_capacity_j_per_g_k": {"100 K": 0.135, "150 K": 0.202, "200 K": 0.253, "250 K": 0.292, "300 K": 0.319, "400 K": 0.355, "500 K": 0.375, "600 K": 0.387}, "vibrational_entropy_at_300_k_j_per_k_and_mole_of_atoms": 20.4, "zero_point_energy_mev_per_atom": 67.0}, "vibrations": {"method": "Our sums over the same harmonic r²SCAN+rVV10 modes and Allen–Feldman diffusivities of our DFT code, with the cells pooled. A participation ratio is 1 where all atoms share a mode's energy equally.", "known_error": "They weren't checked against measurements. In four cells of various glasses, VASP's wavenumbers agreed within about 5 cm⁻¹ (root mean square). So small a cell describes the lowest band poorly, and overstates a localised mode's participation ratio.", "columns": ["per cent of the modes", "their mean diffusivity in mm²/s", "per cent of the conductivity at 300 K", "their mean participation ratio at Γ", "per cent of the infrared intensity at Γ, by the Born charges of every cell"], "by_wavenumber_per_cm": {"0 to 100": [9.5, 0.547, 20.1, 0.23, 1.3], "100 to 200": [19.6, 0.385, 28.3, 0.3, 5.5], "200 to 300": [16.3, 0.281, 16.0, 0.36, 21.5], "300 to 400": [13.8, 0.29, 12.4, 0.33, 27.8], "400 to 500": [14.0, 0.299, 11.3, 0.32, 20.0], "500 to 600": [12.1, 0.274, 7.5, 0.3, 11.9], "600 to 700": [7.2, 0.255, 3.4, 0.25, 4.4], "700 to 800": [4.3, 0.126, 0.8, 0.13, 2.4], "800 to 900": [1.6, 0.035, 0.1, 0.04, 1.6], "900 to 1000": [1.2, 0.048, 0.0, 0.04, 2.8], "1000 to 1100": [0.3, 0.044, 0.0, 0.03, 0.9]}}, "dielectric_response": {"method": "Perturbation theory in r²SCAN+rVV10 by our DFT code, on a shifted 2×2×2 mesh, with the ions' part from the harmonic modes at Γ. One soft mode can dominate that part in a cell, so these are medians over every cell.", "known_error": "These weren't themselves checked against measurements. In 356 oxide cells both constants were a median 2% above those of a method in VASP, whose static constant erred by about 25% against measured oxides. That one was 1.6 to 1.8 times too high for five of nine films with much La or Zr, and only 0.4 to 0.6 of the four highest measured constants, those of Nb₂O₅, SrTa₂O₆, LaLuO₃ and a bismuth borate.", "electronic_dielectric_constant": 4.16, "static_dielectric_constant": 20.9, "mean_born_charges_e": {"Hf": 4.84, "O": -2.42, "Si": 3.4, "Y": 3.87}}, "run_times": ["r²SCAN+rVV10 relaxation, perturbation theory with a field and Allen–Feldman sums in our DFT code, 6 runs (99 atoms): 704 to 907 s each on 16 vCPUs (AMD EPYC)."]}